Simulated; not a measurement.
{"series": "Sn adatoms on faces of Ru", "what_changes": "the face", "about": "These values are gathered from the members' own records, and the series may have further members that aren't given here. A pair of members is compared in the methods that have both. The methods disagree on it if two put it in opposite orders, each by more than any stated margin, and it's otherwise too close to tell if one is within that margin. Signs are counted likewise. A percentage is null where the mean size is within the margin. Agreement between methods doesn't show that they're right.", "quantities": [{"quantity": "barrier for hopping, in the easiest direction, in eV", "methods_and_checks": ["Plane-wave PAW in the DFT code. Sites and paths were searched on a learned potential that was corrected to each member's first method, and were converged in every semilocal one, while any hybrid's values are single points. A barrier for hopping is the highest saddle on the lowest route that was found from the adatom's lowest site to a copy of it, less that site's energy. On flat faces, mostly of metals, r²SCAN+rVV10's barriers have a median error of 26% against 87 measurements, which misses our mark of 20%."], "members": [{"member": "Ru(0001)", "note": "Its own record lists a doubt.", "r²SCAN+rVV10": 0.113, "PBEsol": 0.1, "RPBE": 0.079}, {"member": "Ru(10-10)", "note": "Its own record lists a doubt.", "PBEsol": 0.248, "r²SCAN+rVV10": 0.304, "RPBE": 0.238}], "agreement": {"margin": 0.02, "all methods": {"on_each_member's_sign": {"agree": 2, "disagree": 0}, "on_each_pair's_order": {"agree": 1, "disagree": 0}}, "PBEsol against r²SCAN+rVV10": {"on_each_member's_sign": {"agree": 2, "disagree": 0}, "on_each_pair's_order": {"agree": 1, "disagree": 0}, "mean_difference": -0.0345, "mean_absolute_difference_as_percent_of_the_mean_size": 16.5, "mean_absolute_difference_in_changes_between_members_as_percent_of_their_mean_size": 22.5}, "RPBE against r²SCAN+rVV10": {"on_each_member's_sign": {"agree": 2, "disagree": 0}, "on_each_pair's_order": {"agree": 1, "disagree": 0}, "mean_difference": -0.05, "mean_absolute_difference_as_percent_of_the_mean_size": 24.0, "mean_absolute_difference_in_changes_between_members_as_percent_of_their_mean_size": 16.8}}}, {"quantity": "adsorption energy, in eV", "methods_and_checks": ["Plane-wave PAW in the DFT code. Sites and paths were searched on a learned potential that was corrected to each member's first method, and were converged in every semilocal one, while any hybrid's values are single points. An adsorption energy is from the clean slab and the free atom, and is negative where the atom binds. Against 26 measured adsorption energies of metal atoms, nearly all on metals, r²SCAN+rVV10's median error is 26% (0.53 eV; always guessing the measured median gives 15%), and it binds too strongly in 21. That misses our mark of 10%."], "members": [{"member": "Ru(0001)", "note": "Its own record lists a doubt.", "r²SCAN+rVV10": -4.707, "PBEsol": -4.785, "RPBE": -3.875}, {"member": "Ru(10-10)", "note": "Its own record lists a doubt.", "PBEsol": -5.475, "r²SCAN+rVV10": -5.388, "RPBE": -4.462}], "agreement": {"margin": 0.02, "all methods": {"on_each_member's_sign": {"agree": 2, "disagree": 0}, "on_each_pair's_order": {"agree": 1, "disagree": 0}}, "PBEsol against r²SCAN+rVV10": {"on_each_member's_sign": {"agree": 2, "disagree": 0}, "on_each_pair's_order": {"agree": 1, "disagree": 0}, "mean_difference": -0.0825, "mean_absolute_difference_as_percent_of_the_mean_size": 1.6, "mean_absolute_difference_in_changes_between_members_as_percent_of_their_mean_size": 1.3}, "RPBE against r²SCAN+rVV10": {"on_each_member's_sign": {"agree": 2, "disagree": 0}, "on_each_pair's_order": {"agree": 1, "disagree": 0}, "mean_difference": 0.879, "mean_absolute_difference_as_percent_of_the_mean_size": 17.4, "mean_absolute_difference_in_changes_between_members_as_percent_of_their_mean_size": 13.8}}}]}